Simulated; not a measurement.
{"formula": "Ce3In", "space_group": "Pm-3m", "property": "dilute substitutional solute", "of": {"solute": "Sr"}, "method": {"name": "r²SCAN supercell, relaxed in a fixed cell and corrected for its strain", "program": "dft", "known_error": "In pure non-magnetic metals, plain r²SCAN missed 22 measured heats of solution by 0.13 eV on average and up to 0.5, 32 changes of volume by 0.6 Å³ and up to 3.8, with transition metals' the worst, and 18 bindings with a vacancy by 0.07 eV and up to 0.2, and all three heats at saturation were 0.3 to 0.7 eV too high; no compound was checked; no magnet was checked in this functional."}, "notes": ["One atom of Sr took the place of one of Ce or In in a ferromagnetic supercell of 48 atoms that repeats every 12.0 Å, and the atoms were relaxed in the fixed cell. Each of two unlike sites was calculated.", "The remaining notes are on the crystal's structure and ground state.", "r²SCAN leaves the 4f electron of trivalent Ce at the Fermi level, which can make an insulator a metal. A partly filled 4f shell has several states in r²SCAN, and a calculation can end in one that is up to 0.1 eV per atom above the lowest.", "r²SCAN can give a metal moments that are too large, or that the real one lacks, and can choose the wrong order."], "structure": {"cell": {"a": 4.897}, "sites": [["Ce", "3c", 0, 0.5, 0.5], ["In", "1a", 0, 0, 0]], "relaxed_in": "r²SCAN", "starting_structure": "a calculated one from the Materials Project"}, "values": {"replaces": "Ce", "heat_of_solution_from_its_element_eV": 0.62, "chemical_potential_of_the_replaced_atom_for_that_heat_from_its_element_eV": -0.15, "heat_of_solution_at_saturation_eV": 0.77, "change_of_volume_Å3_per_solute_atom": 15.0, "solute_moment_μB": 0.1}, "ground_state": {"method": "r²SCAN", "program": "dft", "energy_above_hull_meV_per_atom": 0, "magnetic_order": "ferromagnetic"}, "notes_on_the_results": {"notes": ["Its heat of solution on Ce is 0.62 eV, counted from fcc Sr (space group Fm-3m, ferromagnetic in r²SCAN, unlike the real metal; the moments lower that metal by about 8 meV per Sr atom). That is for the growth of the host that favours the solute most, with a chemical potential, counted from the element at 0 K, of −0.15 eV for Ce, in equilibrium with solid Ce₂In from the Materials Project. The heat would be 1.96 eV on In, in the growth that favours each. So those differences needn't be site preferences. The Sr prefers the site of Ce to that of In by 1.79 eV where the host is grown poorest in Ce, and the site of Ce to that of In by 1.19 eV where it is poorest in In. At saturation the heat on Ce is 0.77 eV, with chemical potentials, counted from the elements at 0 K, of 0.00 eV for Sr and 0.00 eV for Ce, in equilibrium with elemental Ce and solid Sr₂₈In₁₁ from the Materials Project. The higher the heat at saturation, the less dissolves.", "With the Sr on Ce, relaxing moves the nearest atoms: 8 Ce by 0.08 Å outwards on average; 4 In by 0.01 Å outwards. The Sr stays on the site, and as nearest neighbours has 4 In at 3.47 Å and 8 Ce at 3.54 Å. By the cell's stress and the host's bulk modulus, each atom of Sr would swell the crystal by 15.0 Å³, or 51% of a mean atom's volume. For the fixed cell's strain, 0.01 eV has been taken off its energy there. The Sr has a moment of 0.10 μB, along the host's. It changes the crystal's net moment by −1.79 μB.", "On In the Sr would change the volume by +24.0 Å³, has a moment of 0.24 μB along the host's, and has 12 Ce at 3.58 Å.", "No site between the atoms was calculated. Each cell was relaxed again after the Sr had been pushed 0.3 Å off its place, so that no symmetry could hold it. That gained no more than 0.02 eV. A lower form may still have been missed. Zero-point motion and the entropy of vibrations are left out."]}, "run_times": {"this_property": ["Choice of a supercell: 2 s on 16 vCPUs (Intel Xeon).", "r²SCAN single point, 3 runs (4 atoms, 1,500 k-points, spin-polarised): 1.8 to 2.9 min each on 4 vCPUs, summing to 6.6 min.", "r²SCAN single point, 2 runs (48 atoms, 5×5×5 k-mesh, spin-polarised): 8.9 to 23 min each on 16 vCPUs.", "r²SCAN relaxation in a fixed cell, 6 runs (48 atoms, 18 k-points, spin-polarised): from 2.2 min (3 steps) to 13 min (4 steps) on 16 vCPUs, summing to 33 min.", "Together these used 18 vCPU-hours.", "Its runs, timed or not, include those on the perfect crystal, but not any shared ones behind its elements' energies and its competing phases."]}}